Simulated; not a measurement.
{"molecule": "GeH2(iBu)", "what": "The cross section and rate for the ionisation of dihydrido(isobutyl)germanium by electrons, with its polarisability, in the gas", "formula": "C4H11Ge", "ligands": {"iBu": "isobutyl"}, "about": "Each species is calculated as one molecule in vacuum, in its lowest form found. Molecules are chosen to fill series, and some have never been made.", "series": ["The ions of MH2(iBu), in the gas", "The ions of GeH2X, in the gas"], "method": {"structure": "The lowest form found of the neutral, a doublet, from starts that the learned potential OrbMol-v2 proposed. It was relaxed in ωB97X-D3(BJ), in PySCF.", "cross_section": "The binary-encounter-Bethe (BEB) model of Kim and Rudd (Phys. Rev. A 50, 3954), a formula with no fitted constant, on the binding and kinetic energies of Hartree–Fock orbitals from PySCF 2.15.1. Those are in def2-TZVP. The level with the largest share (96%) of the orbital that ωB97X-D3(BJ)'s ion lacks is moved to ωB97M-V's vertical ionisation energy, as is any that lies above that, and the others keep Hartree–Fock's energies, which are often too deep. The rates depend strongly on those levels, so they're rougher than the peak. It's the total over all the ions that a collision gives, but leaves out excitation followed by autoionisation. Orbitals of like energies are listed together. Atoms beyond Ne have that basis uncontracted, and SBKJC core potentials, after Huo and Kim (Chem. Phys. Lett. 319, 576). Ionisation from those cores is left out.", "on_G₀W₀'s_levels": "The same sum, on ωB97X-D3(BJ)'s orbitals in that basis, with their binding energies from PySCF's G₀W₀ (density-fitted, by analytic continuation), and with no level moved. Each estimates a band of the photoelectron spectrum, without spin–orbit coupling, though beyond about 20 eV a real band often breaks up into satellites. Levels that DFT puts deeper than 40 eV only keep DFT's energies, and are marked so. A level's make-up is Löwdin's, in the free atoms' orbitals. Each spin has levels of its own, which only roughly stand for the ion's multiplets.", "dipole_and_polarisability": "ωB97M-V without its VV10 term, in PySCF, with all electrons in x2c-TZVPPall and diffuse functions. The polarisability is the electronic part alone, from the dipole in small static fields."}, "checks_against_measurements": ["On 13 measured peak cross sections of main-group molecules (etchants, CO2 and halides of Si, Ga, Ge and Sn), BEB on Hartree–Fock's levels is off by a mean of 1.54 Å² (20.6%), and it misses the limits that were set beforehand (20% in values, 50% in their differences, and 85% of those with the right sign). Its mean signed error is -9.8%, and its largest is 3.71 Å². Its differences between related molecules are 38% off, and 10 of the 11 that are clearly not zero have the right sign. On those 13, BEB on G₀W₀'s levels is off by 22.7%, and misses the limits too. On 7 more (alcohols, oxides of nitrogen and C2H2), which are too few to judge, the two are off by 12.5% and 20.6%, or 16.1% and 19.5% with a rough value for SiMe4.", "The rates, and the cross sections away from the peak, aren't checked.", "On 240 measured photoelectron bands up to 20 eV, of 50 small closed-shell molecules with no metal (matched in order), G₀W₀ is off by a mean of 0.24 eV (1.6%) and at most 1.0 eV, which passes the limit of 3% that was set beforehand. On 58 measured first bands of closed shells, many with heavy atoms, G₀W₀ is off by a mean of 0.15 eV (1.3%) and at most 0.5 eV, which passes the limit of 3% that was set beforehand. Radicals' aren't checked.", "On 16 measured polarisabilities (of hydrides, halides, three metallocenes and OsO4), ωB97M-V is off by a mean of 0.31 Å³ (3.6%), which passes the limit of 6% that was set beforehand, as do its trends. It had no case like this one, so this counts as unchecked."], "vertical_ionisation_energy_eV": {"ωB97M-V": 7.8, "PBE0-D3(BJ)": 7.83, "r²SCAN-D4": 7.91, "B2GP-PLYP-D3(BJ)": 7.8, "CCSD(T)": 7.88}, "Hartree–Fock_orbitals_[binding_eV,kinetic_eV,electrons]": [[8.5, 14.7, 1, "moved to the ionisation energy"], [11.0, 26.5, 1], [11.4, 26.1, 1], [12.1, 17.6, 1], [12.4, 20.4, 1], [12.8, 30.3, 3], [13.0, 29.4, 1], [13.5, 29.9, 2], [14.5, 26.8, 4], [15.6, 25.9, 2], [16.3, 25.6, 2], [17.0, 23.8, 2], [18.3, 14.5, 1], [19.3, 13.9, 1], [21.0, 31.7, 2], [25.3, 34.0, 4], [29.5, 34.3, 2], [305.4, 435.9, 8]], "BEB_cross_section_Å²": {"8 eV": 0.0363, "10 eV": 0.411, "12 eV": 0.828, "15 eV": 2.31, "20 eV": 5.7, "30 eV": 10.6, "50 eV": 14.4, "70 eV": 15.0, "100 eV": 14.3, "200 eV": 11.1, "500 eV": 6.34, "1000 eV": 3.8}, "its_peak": {"eV": 69, "Å²": 15.0}, "BEB_rate_coefficient_for_Maxwellian_electrons_m³_per_s": {"kT = 2 eV": {"value": 5.5e-16, "with_the_methods'_highest_and_lowest_ionisation_energies": [5.2e-16, 5.5e-16]}, "kT = 3 eV": {"value": 3.6e-15, "with_the_methods'_highest_and_lowest_ionisation_energies": [3.5e-15, 3.6e-15]}, "kT = 5 eV": {"value": 2.1e-14, "with_the_methods'_highest_and_lowest_ionisation_energies": [2.1e-14, 2.1e-14]}, "kT = 10 eV": {"value": 1.1e-13, "with_the_methods'_highest_and_lowest_ionisation_energies": [1.1e-13, 1.1e-13]}}, "on_G₀W₀'s_levels": {"G₀W₀_levels_[binding_eV,kinetic_eV,electrons,make-up]": [[8.0, 14.9, 1, "73% Ge 4p"], [10.5, 27.3, 1, "55% C 2p, 23% Ge 4p"], [10.8, 27.2, 1, "53% C 2p, 22% Ge 4p"], [11.6, 20.3, 1, "52% H 1s, 26% Ge 4p"], [11.8, 24.3, 1, "48% H 1s, 33% C 2p"], [12.0, 29.9, 3, "54% C 2p, 38% H 1s"], [12.3, 27.8, 1, "51% C 2p, 33% H 1s"], [12.7, 30.1, 2, "61% C 2p, 34% H 1s"], [13.7, 27.3, 4, "59% C 2p, 36% H 1s"], [14.6, 26.5, 2, "62% C 2p, 29% H 1s"], [15.2, 26.1, 2, "68% C 2p, 26% H 1s"], [15.9, 24.8, 2, "63% C 2p, 28% H 1s"], [17.0, 14.5, 1, "36% Ge 4s, 31% H 1s"], [17.6, 15.7, 1, "37% Ge 4s, 31% H 1s"], [18.9, 31.6, 2, "33% C 2p, 32% H 1s"], [22.3, 34.6, 4, "48% C 2s, 30% H 1s"], [25.5, 34.9, 2, "65% C 2s, 21% H 1s"], [279.5, 435.5, 8, "99% C 1s", "DFT's"]], "BEB_cross_section_Å²": {"10 eV": 0.338, "12 eV": 0.852, "15 eV": 2.79, "20 eV": 6.7, "30 eV": 12.1, "50 eV": 16.0, "70 eV": 16.5, "100 eV": 15.7, "200 eV": 12.0, "500 eV": 6.85, "1000 eV": 4.1}, "its_peak": {"eV": 66, "Å²": 16.5}, "BEB_rate_coefficient_for_Maxwellian_electrons_m³_per_s": {"kT = 2 eV": 5.7e-16, "kT = 3 eV": 4.1e-15, "kT = 5 eV": 2.5e-14, "kT = 10 eV": 1.2e-13}, "agreement": "Its first level, at 8.04 eV, is 3% above ωB97M-V's vertical ionisation energy. Its peak is 10% above that on Hartree–Fock's levels, and its rate at kT = 3 eV is 12% above theirs."}, "in_ωB97M-V": {"dipole_moment_D": 1.01, "mean_polarisability_Å³": 13.0}, "atoms_in_ωB97X-D3(BJ)_Å": "Ge 0.000 0.000 0.000; H 1.091 -0.967 -0.518; H -1.171 0.037 -1.013; C -1.727 1.661 2.349; C -1.942 0.152 2.208; C -2.473 -0.447 3.514; C -0.658 -0.562 1.762; H -1.405 2.118 1.399; H -0.949 1.875 3.101; H -2.652 2.168 2.667; H -2.707 -0.010 1.426; H -3.415 0.034 3.821; H -1.742 -0.308 4.330; H -2.661 -1.528 3.413; H -0.824 -1.651 1.697; H 0.143 -0.410 2.505", "run_times": ["ωB97X-D3(BJ) relaxations of a neutral species, with its vibrations, and its single points in four functionals and with spin–orbit coupling, and its ions at that structure, its Hartree–Fock orbitals and its dipole in small fields, in PySCF (16 atoms): 550 s on 8 vCPUs (Intel Xeon).", "ωB97X-D3(BJ) single points of a neutral and its cation, with the neutral's Hartree–Fock orbitals and G0W0 levels, in PySCF (16 atoms): 133 s on 4 vCPUs (Intel Xeon)."]}